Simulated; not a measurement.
{"formula": "TlInP2Se6", "space_group": "P-1", "property": "an insulator's quasiparticle gap, as photoemission measures it", "method": {"name": "G₀W₀, starting from the crystal as relaxed in r²SCAN+rVV10", "program": "dft", "settings": {"start": "HSE06"}, "as_run": ["G₀W₀ from HSE06, by the DFT code, on the structure that r²SCAN+rVV10 relaxed in the DFT code, with the screening's full dependence on frequency and without spin–orbit coupling or phonons."], "by_quantity": ["band gap, least direct gap: G₀W₀ from HSE06"], "in_general": "One step of many-body perturbation theory corrects a starting functional's band edges for screened exchange and correlation. Excitons, phonons and spin–orbit coupling, which usually lower absorption edges, are left out. Started from r²SCAN it averaged 0.1 eV above 24 simple solids' measured gaps, and started from HSE06 0.3, scattering by 0.2. From r²SCAN, shallow filled d levels left gaps too narrow, by 1.4 eV in CuCl and 0.5 in ZnO, probably partly because our basis is incomplete. The DFT code calculates the quasiparticle levels. Our own scripts extrapolate them in plane waves and k-points, interpolate the corrections onto the crystal's denser bands, and for heavy atoms may estimate spin–orbit coupling from its effect in r²SCAN."}, "notes": ["G₀W₀ from HSE06, by the DFT code, on the structure that r²SCAN+rVV10 relaxed in the DFT code, with the screening's full dependence on frequency and without spin–orbit coupling or phonons."], "caution": "Some of these results are doubtful; see the notes after them.", "structure": {"cell": {"a": 6.47, "b": 7.585, "c": 12.169, "alpha": 100.61, "beta": 93.65, "gamma": 113.3}, "sites": [["Tl", "2i", 0.185, 0.3244, 0.0385], ["In", "2i", 0.293, 0.0689, 0.5919], ["P", "2i", 0.0689, 0.6562, 0.2958], ["P", "2i", 0.1996, 0.9485, 0.2458], ["Se", "2i", 0.0545, 0.2848, 0.5383], ["Se", "2i", 0.0944, 0.9788, 0.7758], ["Se", "2i", 0.2003, 0.5556, 0.8321], ["Se", "2i", 0.3292, 0.9146, 0.0897], ["Se", "2i", 0.3585, 0.5775, 0.3152], ["Se", "2i", 0.4685, 0.1587, 0.3898]], "relaxed_in": "r²SCAN+rVV10", "starting_structure": "a measured one from the Crystallography Open Database"}, "values": {"band_gap_by_G₀W₀_from_HSE06_in_eV": 2.65, "least_direct_gap_by_G₀W₀_from_HSE06_in_eV": 2.8, "excess_of_the_least_direct_gap_over_the_band_gap_by_G₀W₀_from_HSE06_in_eV": 0.15}, "notes_on_the_results": {"notes": ["Band gap by G₀W₀: 2.65 eV, indirect, from the zone-boundary point k = (0, 0.5, 0) to a point near k = (0, −0.09, 0.4). The least direct gap is 2.80 eV, at a point near k = (−0.46, 0.35, 0.39). In r²SCAN+rVV10 the valence-band top is at a point near k = (0.43, −0.39, 0.52), where G₀W₀'s band is too near its own top to tell which is higher. Here k is in the reciprocal axes of the conventional cell.", "In HSE06, G₀W₀'s two edge states lie 2.19 eV apart. With bare exact exchange in place of HSE06's exchange and correlation they would lie 7.3 eV apart, so screening takes back 4.6 eV. The quasiparticles' weights Z are 0.78 at the top and 0.80 at the bottom.", "Convergence: 12 k-points, with the screening and the empty bands cut off at 100 eV, give an unconverged 2.62 eV. Extrapolating the mesh, from 6 and 12 points, changes that by −0.01 eV. Extrapolating the basis, by runs with harder PAW files and cutoffs of up to 260 eV on a coarser mesh, from r²SCAN, and by a remainder that is fitted to higher cutoffs in small cells, changes it by +0.03 eV. An edge lies between the mesh's points, where the correction is interpolated. The numerical error is about ±0.07 eV, mostly from the basis.", "Spin–orbit coupling narrows r²SCAN's gap by 0.03 eV."], "on_the_method": {"caveats": ["An edge lies between the mesh's points, where the correction is interpolated. The numerical error is about ±0.07 eV, mostly from the basis."], "uncertainty_of_the_calculation": {"band gap": "0.07 eV"}}}, "run_times": {"this_calculation": ["G₀W₀@HSE06 quasiparticle energies with their ground state (20 atoms, 6 k-points, 1,342 bands, 100 eV screening cutoff): 2.2 min on 16 vCPUs (Intel Xeon).", "G₀W₀@HSE06 quasiparticle energies with their ground state (20 atoms, 12 k-points, 1,342 bands, 100 eV screening cutoff): 62 s on 60 vCPUs (AMD EPYC).", "G₀W₀@r²SCAN quasiparticle energies with their ground state, 2 runs (20 atoms, 2 k-points): 36 s (1,342 bands, 100 eV screening cutoff) and 52 s (1,450 bands, 105 eV screening cutoff) on 4 vCPUs (AMD EPYC).", "G₀W₀@r²SCAN quasiparticle energies with their ground state (20 atoms, 2 k-points, 2,713 bands, 165 eV screening cutoff): 54 s on 16 vCPUs (AMD EPYC).", "G₀W₀@r²SCAN quasiparticle energies with their ground state (20 atoms, 2 k-points, 5,221 bands, 260 eV screening cutoff): 2.2 min on 60 vCPUs (AMD EPYC).", "r²SCAN+rVV10 single point with band energies (20 atoms, 18 k-points, bands at 7 k-points): 19 s on 16 vCPUs (Intel Xeon).", "r²SCAN single point (20 atoms, 18 k-points): 13 s on 4 vCPUs (AMD EPYC).", "r²SCAN single point (20 atoms, 90 k-points): 65 s on 16 vCPUs (Intel Xeon).", "r²SCAN single point with band energies, 3 runs (20 atoms, 18 k-points): from 22 s (bands at 88 k-points) to 29 s (bands at 105 k-points) on 16 vCPUs (AMD EPYC), summing to 78 s.", "r²SCAN single point with band energies (20 atoms, 18 k-points, bands at 5 k-points): 13 s on 4 vCPUs (AMD EPYC).", "r²SCAN+SOC single point with band energies (20 atoms, 18 k-points, with a search for the band edges over many further k-points): 32 s on 16 vCPUs (AMD EPYC).", "Together these used 5.1 vCPU-hours."]}}